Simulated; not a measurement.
{"formula": "Sc4MgO", "space_group": "C2/c", "property": "electric field gradients and quadrupole couplings", "method": {"name": "r²SCAN", "program": "dft", "known_error": "In our tests on 74 crystals, none a known magnet or with a U, 83 quadrupole couplings lay typically 10% from the measured ones, but small ones can be far off, and in four salts with nearly degenerate d orbitals Fe's Mössbauer splittings were mostly 1.6 to 3 times too large."}, "notes": ["The gradients are for atoms at rest. Vzz is the tensor's principal value of largest size. A coupling is the size of eQVzz/h, for the isotope's tabulated quadrupole moment Q (Stone, IAEA, INDC(NDS)-0833, 2021). A site's number counts its element's sites in the structure's order.", "The gradients are those of the magnetic state, whose order, uneven filling of the orbitals or slight distortion can give a site a gradient or an asymmetry that the structure's symmetry forbids. Where it makes a site's atoms differ, the largest is given. An NQR line leaves out the hyperfine field of that order, which would split it."], "caution": "Some of these results are doubtful; see the notes after them.", "structure": {"cell": {"a": 14.339, "b": 5.546, "c": 6.218, "beta": 104.82}, "sites": [["Sc", "8f", 0.1066, 0.0739, 0.9415], ["Sc", "8f", 0.2039, 0.4322, 0.6688], ["Mg", "4e", 0, 0.4179, 0.25], ["O", "4c", 0.25, 0.25, 0]], "relaxed_in": "r²SCAN", "starting_structure": "a calculated one from the Alexandria database"}, "values": {"sites": {"Sc1": {"Vzz_1e21_V_per_m2": 1.45, "asymmetry": 0.35, "Vzz_axis": "at 79° to its shortest bond (to O)", "isotope": "45Sc", "quadrupole_coupling_size_MHz": 7.71, "highest_NQR_line_MHz": 1.63}, "Sc2": {"Vzz_1e21_V_per_m2": 1.95, "asymmetry": 0.8, "Vzz_axis": "at 73° to its shortest bond (to O)", "isotope": "45Sc", "quadrupole_coupling_size_MHz": 10.3, "highest_NQR_line_MHz": 2.07}, "Mg": {"Vzz_1e21_V_per_m2": 0.96, "asymmetry": 0.34, "isotope": "25Mg", "quadrupole_coupling_size_MHz": 4.62, "highest_NQR_line_MHz": 1.36}, "O": {"Vzz_1e21_V_per_m2": 0.65, "asymmetry": 0.22, "isotope": "17O", "quadrupole_coupling_size_MHz": 0.403, "highest_NQR_line_MHz": 0.12}}}, "ground_state": {"method": "r²SCAN", "program": "dft", "energy_above_hull_meV_per_atom": 67, "magnetic_order": "ferromagnetic", "kind_of_order_is_decided_in_this_method": false}, "notes_on_the_results": {"notes": ["At Mg and O, a coarser mesh of k-points may change the gradient by up to a quarter, or by 0.04 × 10²¹ V/m² where it is small.", "The remaining notes are on the crystal's structure and ground state.", "The magnetic order is undecided, since the lowest states are too close to rank with confidence. DFT often gives a metal weak moments that the real one lacks, so this one's may not be real."]}, "run_times": {"this_property": ["r²SCAN single point with electric field gradients, 2 runs (12 atoms, spin-polarised): 36 s (405 k-points) and 84 s (880 k-points) on 16 vCPUs (AMD EPYC)."]}}